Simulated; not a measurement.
{"series": "The ions of WO2X2, in the gas", "what_changes": "the ligand X", "about": "These values are gathered from the members' own records, and the series may have further members that aren't given here. A pair of members is compared in the methods that have both. The methods disagree on it if two put it in opposite orders, each by more than any stated margin, and it's otherwise too close to tell if one is within that margin. Signs are counted likewise. A percentage is null where the mean size is within the margin. Agreement between methods doesn't show that they're right.", "quantities": [{"quantity": "the vertical ionisation energy, in eV", "methods_and_checks": ["Single points in PySCF, in a triple-zeta basis with diffuse functions (quadruple zeta for CCSD(T)), on ωB97X-D3(BJ) structures, with a shared spin–orbit shift and, unless the value is vertical, zero-point energy. A member may never have been made. The check that follows covers only the members that are marked as within it. On 24 measured vertical ionisation energies of transition metals' compounds (d⁰ and d¹⁰ halides and oxides, metallocenes and two carbonyls), ωB97M-V is off by a mean of 0.22 eV (2.3%), which passes the limit of 5% that was set beforehand, as do its trends."], "members": [{"member": "WO2H2 (X = H)", "note": "In the reference determinant of B2GP-PLYP-D3(BJ), WO2H2⁺ at the neutral's structure is a mixture of spins (⟨S²⟩ is 0.93, against 0.75 for a pure doublet), which makes B2GP-PLYP-D3(BJ) less sure.", "ωB97M-V": 11.86, "PBE0-D3(BJ)": 11.68, "r²SCAN-D4": 11.63, "B2GP-PLYP-D3(BJ)": 12.24, "CCSD(T)": 11.95}, {"member": "WO2Me2 (X = Me)", "note": "In the reference determinant of B2GP-PLYP-D3(BJ), WO2Me2⁺ at the neutral's structure is a mixture of spins (⟨S²⟩ is 0.91, against 0.75 for a pure doublet), which makes B2GP-PLYP-D3(BJ) less sure.", "ωB97M-V": 10.94, "PBE0-D3(BJ)": 10.71, "r²SCAN-D4": 10.62, "B2GP-PLYP-D3(BJ)": 11.26, "CCSD(T)": 11.06}, {"member": "WO2Et2 (X = Et)", "note": "In the reference determinant of B2GP-PLYP-D3(BJ), WO2Et2⁺ at the neutral's structure is a mixture of spins (⟨S²⟩ is 0.94, against 0.75 for a pure doublet), which makes B2GP-PLYP-D3(BJ) less sure.", "ωB97M-V": 10.29, "PBE0-D3(BJ)": 9.89, "r²SCAN-D4": 9.62, "B2GP-PLYP-D3(BJ)": 10.32, "CCSD(T)": 10.13}, {"member": "WO2F2 (X = F)", "note": "In the reference determinant of B2GP-PLYP-D3(BJ), WO2F2⁺ at the neutral's structure is a mixture of spins (⟨S²⟩ is 0.93, against 0.75 for a pure doublet), which makes B2GP-PLYP-D3(BJ) less sure.", "ωB97M-V": 12.23, "PBE0-D3(BJ)": 12.07, "r²SCAN-D4": 11.95, "B2GP-PLYP-D3(BJ)": 12.61, "CCSD(T)": 12.33}, {"member": "WO2Cl2 (X = Cl)", "note": "In the reference determinant of B2GP-PLYP-D3(BJ), WO2Cl2⁺ at the neutral's structure is a mixture of spins (⟨S²⟩ is 0.92, against 0.75 for a pure doublet), which makes B2GP-PLYP-D3(BJ) less sure.", "ωB97M-V": 11.79, "PBE0-D3(BJ)": 11.57, "r²SCAN-D4": 11.43, "B2GP-PLYP-D3(BJ)": 12.15, "CCSD(T)": 11.9}, {"member": "WO2Br2 (X = Br)", "note": "In the reference determinant of B2GP-PLYP-D3(BJ), WO2Br2⁺ at the neutral's structure is a mixture of spins (⟨S²⟩ is 0.92, against 0.75 for a pure doublet), which makes B2GP-PLYP-D3(BJ) less sure.", "ωB97M-V": 11.46, "PBE0-D3(BJ)": 11.14, "r²SCAN-D4": 10.89, "B2GP-PLYP-D3(BJ)": 11.78, "CCSD(T)": 11.52}, {"member": "WO2I2 (X = I)", "ωB97M-V": 10.14, "PBE0-D3(BJ)": 9.94, "r²SCAN-D4": 9.84, "B2GP-PLYP-D3(BJ)": 9.99, "CCSD(T)": 10.04}, {"member": "WO2(NH2)2 (X = NH2, amido)", "note": "In the reference determinant of B2GP-PLYP-D3(BJ), WO2(NH2)2⁺ at the neutral's structure is a mixture of spins (⟨S²⟩ is 0.91, against 0.75 for a pure doublet), which makes B2GP-PLYP-D3(BJ) less sure.", "ωB97M-V": 10.06, "PBE0-D3(BJ)": 9.78, "r²SCAN-D4": 9.57, "B2GP-PLYP-D3(BJ)": 9.92, "CCSD(T)": 9.93}, {"member": "WO2(NMe2)2 (X = NMe2, dimethylamido)", "note": "In the reference determinant of B2GP-PLYP-D3(BJ), WO2(NMe2)2⁺ at the neutral's structure is a mixture of spins (⟨S²⟩ is 0.93, against 0.75 for a pure doublet), which makes B2GP-PLYP-D3(BJ) less sure.", "ωB97M-V": 8.44, "PBE0-D3(BJ)": 8.15, "r²SCAN-D4": 7.95, "B2GP-PLYP-D3(BJ)": 8.37}, {"member": "WO2(NEtMe)2 (X = NEtMe, ethylmethylamido)", "note": "In the reference determinant of B2GP-PLYP-D3(BJ), WO2(NEtMe)2⁺ at the neutral's structure is a mixture of spins (⟨S²⟩ is 0.93, against 0.75 for a pure doublet), which makes B2GP-PLYP-D3(BJ) less sure.", "ωB97M-V": 8.32, "PBE0-D3(BJ)": 8.02, "r²SCAN-D4": 7.82, "B2GP-PLYP-D3(BJ)": 8.24}, {"member": "WO2(NEt2)2 (X = NEt2, diethylamido)", "note": "In the reference determinant of B2GP-PLYP-D3(BJ), WO2(NEt2)2⁺ at the neutral's structure is a mixture of spins (⟨S²⟩ is 0.93, against 0.75 for a pure doublet), which makes B2GP-PLYP-D3(BJ) less sure.", "ωB97M-V": 8.19, "PBE0-D3(BJ)": 7.88, "r²SCAN-D4": 7.68, "B2GP-PLYP-D3(BJ)": 8.1}, {"member": "WO2(OH)2 (X = OH, hydroxo)", "note": "In the reference determinant of B2GP-PLYP-D3(BJ), WO2(OH)2⁺ at the neutral's structure is a mixture of spins (⟨S²⟩ is 0.91, against 0.75 for a pure doublet), which makes B2GP-PLYP-D3(BJ) less sure.", "ωB97M-V": 11.27, "PBE0-D3(BJ)": 11.07, "r²SCAN-D4": 10.94, "B2GP-PLYP-D3(BJ)": 11.58, "CCSD(T)": 11.35}, {"member": "WO2(OMe)2 (X = OMe, methoxo)", "note": "In the reference determinant of B2GP-PLYP-D3(BJ), WO2(OMe)2⁺ at the neutral's structure is a mixture of spins (⟨S²⟩ is 0.91, against 0.75 for a pure doublet), which makes B2GP-PLYP-D3(BJ) less sure.", "ωB97M-V": 10.7, "PBE0-D3(BJ)": 10.45, "r²SCAN-D4": 10.13, "B2GP-PLYP-D3(BJ)": 10.95, "CCSD(T)": 10.75}, {"member": "WO2(OEt)2 (X = OEt, ethoxo)", "note": "In the reference determinant of B2GP-PLYP-D3(BJ), WO2(OEt)2⁺ at the neutral's structure is a mixture of spins (⟨S²⟩ is 0.91, against 0.75 for a pure doublet), which makes B2GP-PLYP-D3(BJ) less sure.", "ωB97M-V": 10.46, "PBE0-D3(BJ)": 10.19, "r²SCAN-D4": 9.83, "B2GP-PLYP-D3(BJ)": 10.72}, {"member": "WO2(OiPr)2 (X = OiPr, isopropoxo)", "note": "In the reference determinant of B2GP-PLYP-D3(BJ), WO2(OiPr)2⁺ at the neutral's structure is a mixture of spins (⟨S²⟩ is 0.91, against 0.75 for a pure doublet), which makes B2GP-PLYP-D3(BJ) less sure.", "ωB97M-V": 10.34, "PBE0-D3(BJ)": 10.05, "r²SCAN-D4": 9.66, "B2GP-PLYP-D3(BJ)": 10.59}, {"member": "WO2(OtBu)2 (X = OtBu, tert-butoxo)", "note": "In the reference determinant of B2GP-PLYP-D3(BJ), WO2(OtBu)2⁺ at the neutral's structure is a mixture of spins (⟨S²⟩ is 0.90, against 0.75 for a pure doublet), which makes B2GP-PLYP-D3(BJ) less sure. In PBE0-D3(BJ), WO2(OtBu)2⁺ at the neutral's structure slid away from the electronic state that it started in.", "ωB97M-V": 10.34, "PBE0-D3(BJ)": 9.94, "r²SCAN-D4": 9.53, "B2GP-PLYP-D3(BJ)": 10.54}], "agreement": {"margin": 0.05, "all methods": {"on_each_member's_sign": {"agree": 16, "disagree": 0}, "on_each_pair's_order": {"agree": 109, "disagree": 4, "too_close_to_tell": 7}}, "PBE0-D3(BJ) against ωB97M-V": {"on_each_member's_sign": {"agree": 16, "disagree": 0}, "on_each_pair's_order": {"agree": 115, "disagree": 0, "too_close_to_tell": 5}, "mean_difference": -0.269, "mean_absolute_difference_as_percent_of_the_mean_size": 2.6, "mean_absolute_difference_in_changes_between_members_as_percent_of_their_mean_size": 5.8}, "r²SCAN-D4 against ωB97M-V": {"on_each_member's_sign": {"agree": 16, "disagree": 0}, "on_each_pair's_order": {"agree": 110, "disagree": 3, "too_close_to_tell": 7}, "mean_difference": -0.484, "mean_absolute_difference_as_percent_of_the_mean_size": 4.6, "mean_absolute_difference_in_changes_between_members_as_percent_of_their_mean_size": 14.0}, "B2GP-PLYP-D3(BJ) against ωB97M-V": {"on_each_member's_sign": {"agree": 16, "disagree": 0}, "on_each_pair's_order": {"agree": 117, "disagree": 0, "too_close_to_tell": 3}, "mean_difference": 0.158, "mean_absolute_difference_as_percent_of_the_mean_size": 2.2, "mean_absolute_difference_in_changes_between_members_as_percent_of_their_mean_size": 16.4}, "CCSD(T) against ωB97M-V": {"on_each_member's_sign": {"agree": 10, "disagree": 0}, "on_each_pair's_order": {"agree": 44, "disagree": 0, "too_close_to_tell": 1}, "mean_difference": 0.022, "mean_absolute_difference_as_percent_of_the_mean_size": 0.9, "mean_absolute_difference_in_changes_between_members_as_percent_of_their_mean_size": 12.8}}}, {"quantity": "the adiabatic ionisation energy, in eV", "methods_and_checks": ["Single points in PySCF, in a triple-zeta basis with diffuse functions (quadruple zeta for CCSD(T)), on ωB97X-D3(BJ) structures, with a shared spin–orbit shift and, unless the value is vertical, zero-point energy. A member may never have been made. Each ion has the lowest form that any start reached. Other isomers weren't searched for, and may lie lower. The check that follows covers only the members that are marked as within it. On 23 measured adiabatic ionisation energies of transition metals' compounds (small oxides, carbonyls, Cp compounds and three monofluorides), ωB97M-V is off by a mean of 0.22 eV (2.9%), which passes the limit of 5% that was set beforehand, as do its trends."], "members": [{"member": "WO2H2 (X = H)", "ωB97M-V": 11.72, "PBE0-D3(BJ)": 11.61, "r²SCAN-D4": 11.59, "B2GP-PLYP-D3(BJ)": 11.95, "CCSD(T)": 11.84}, {"member": "WO2Me2 (X = Me)", "ωB97M-V": 10.6, "PBE0-D3(BJ)": 10.37, "r²SCAN-D4": 10.2, "B2GP-PLYP-D3(BJ)": 10.32, "CCSD(T)": 10.42}, {"member": "WO2Et2 (X = Et)", "note": "WO2Et2⁺ has 1 new W–H contact at a bonding distance (2.17 Å). So this value isn't comparable with an intact ion's.", "ωB97M-V": 9.49, "PBE0-D3(BJ)": 9.3, "r²SCAN-D4": 9.14, "B2GP-PLYP-D3(BJ)": 9.34, "CCSD(T)": 9.44}, {"member": "WO2F2 (X = F)", "ωB97M-V": 11.9, "PBE0-D3(BJ)": 11.76, "r²SCAN-D4": 11.67, "B2GP-PLYP-D3(BJ)": 12.2, "CCSD(T)": 12.01}, {"member": "WO2Cl2 (X = Cl)", "ωB97M-V": 11.48, "PBE0-D3(BJ)": 11.31, "r²SCAN-D4": 11.22, "B2GP-PLYP-D3(BJ)": 11.71, "CCSD(T)": 11.6}, {"member": "WO2Br2 (X = Br)", "ωB97M-V": 11.29, "PBE0-D3(BJ)": 11.07, "r²SCAN-D4": 10.97, "B2GP-PLYP-D3(BJ)": 11.45, "CCSD(T)": 11.37}, {"member": "WO2I2 (X = I)", "ωB97M-V": 10.14, "PBE0-D3(BJ)": 10.04, "r²SCAN-D4": 10.03, "B2GP-PLYP-D3(BJ)": 10.07, "CCSD(T)": 10.14}, {"member": "WO2(NH2)2 (X = NH2, amido)", "ωB97M-V": 9.91, "PBE0-D3(BJ)": 9.74, "r²SCAN-D4": 9.6, "B2GP-PLYP-D3(BJ)": 9.77, "CCSD(T)": 9.82}, {"member": "WO2(NMe2)2 (X = NMe2, dimethylamido)", "ωB97M-V": 8.22, "PBE0-D3(BJ)": 8.02, "r²SCAN-D4": 7.85, "B2GP-PLYP-D3(BJ)": 8.16}, {"member": "WO2(NEtMe)2 (X = NEtMe, ethylmethylamido)", "ωB97M-V": 8.05, "PBE0-D3(BJ)": 7.86, "r²SCAN-D4": 7.7, "B2GP-PLYP-D3(BJ)": 7.99}, {"member": "WO2(NEt2)2 (X = NEt2, diethylamido)", "ωB97M-V": 7.92, "PBE0-D3(BJ)": 7.74, "r²SCAN-D4": 7.57, "B2GP-PLYP-D3(BJ)": 7.84}, {"member": "WO2(OH)2 (X = OH, hydroxo)", "ωB97M-V": 10.67, "PBE0-D3(BJ)": 10.55, "r²SCAN-D4": 10.5, "B2GP-PLYP-D3(BJ)": 10.85, "CCSD(T)": 10.83}, {"member": "WO2(OMe)2 (X = OMe, methoxo)", "ωB97M-V": 10.04, "PBE0-D3(BJ)": 9.91, "r²SCAN-D4": 9.84, "B2GP-PLYP-D3(BJ)": 10.15, "CCSD(T)": 10.15}, {"member": "WO2(OEt)2 (X = OEt, ethoxo)", "ωB97M-V": 9.84, "PBE0-D3(BJ)": 9.7, "r²SCAN-D4": 9.62, "B2GP-PLYP-D3(BJ)": 9.94}, {"member": "WO2(OiPr)2 (X = OiPr, isopropoxo)", "ωB97M-V": 9.73, "PBE0-D3(BJ)": 9.58, "r²SCAN-D4": 9.5, "B2GP-PLYP-D3(BJ)": 9.82}, {"member": "WO2(OtBu)2 (X = OtBu, tert-butoxo)", "ωB97M-V": 9.61, "PBE0-D3(BJ)": 9.44, "r²SCAN-D4": 9.35, "B2GP-PLYP-D3(BJ)": 9.68}], "agreement": {"margin": 0.05, "all methods": {"on_each_member's_sign": {"agree": 16, "disagree": 0}, "on_each_pair's_order": {"agree": 117, "disagree": 2, "too_close_to_tell": 1}}, "PBE0-D3(BJ) against ωB97M-V": {"on_each_member's_sign": {"agree": 16, "disagree": 0}, "on_each_pair's_order": {"agree": 119, "disagree": 0, "too_close_to_tell": 1}, "mean_difference": -0.163, "mean_absolute_difference_as_percent_of_the_mean_size": 1.6, "mean_absolute_difference_in_changes_between_members_as_percent_of_their_mean_size": 3.1}, "r²SCAN-D4 against ωB97M-V": {"on_each_member's_sign": {"agree": 16, "disagree": 0}, "on_each_pair's_order": {"agree": 119, "disagree": 0, "too_close_to_tell": 1}, "mean_difference": -0.266, "mean_absolute_difference_as_percent_of_the_mean_size": 2.7, "mean_absolute_difference_in_changes_between_members_as_percent_of_their_mean_size": 7.2}, "B2GP-PLYP-D3(BJ) against ωB97M-V": {"on_each_member's_sign": {"agree": 16, "disagree": 0}, "on_each_pair's_order": {"agree": 117, "disagree": 2, "too_close_to_tell": 1}, "mean_difference": 0.0394, "mean_absolute_difference_as_percent_of_the_mean_size": 1.4, "mean_absolute_difference_in_changes_between_members_as_percent_of_their_mean_size": 13.4}, "CCSD(T) against ωB97M-V": {"on_each_member's_sign": {"agree": 10, "disagree": 0}, "on_each_pair's_order": {"agree": 44, "disagree": 0, "too_close_to_tell": 1}, "mean_difference": 0.038, "mean_absolute_difference_as_percent_of_the_mean_size": 1.0, "mean_absolute_difference_in_changes_between_members_as_percent_of_their_mean_size": 12.7}}}, {"quantity": "the adiabatic electron affinity, in eV", "methods_and_checks": ["Single points in PySCF, in a triple-zeta basis with diffuse functions (quadruple zeta for CCSD(T)), on ωB97X-D3(BJ) structures, with a shared spin–orbit shift and, unless the value is vertical, zero-point energy. A member may never have been made. Each ion has the lowest form that any start reached. Other isomers weren't searched for, and may lie lower. The check that follows covers only the members that are marked as within it. On 36 measured adiabatic electron affinities of transition metals' compounds (mostly oxides and carbonyls, with only two halides), ωB97M-V is off by a mean of 0.20 eV (9.8%), which passes the limit of 12% that was set beforehand, as do its trends."], "members": [{"member": "WO2H2 (X = H)", "ωB97M-V": 2.1, "PBE0-D3(BJ)": 1.97, "r²SCAN-D4": 1.9, "B2GP-PLYP-D3(BJ)": 1.81, "CCSD(T)": 1.95}, {"member": "WO2Me2 (X = Me)", "ωB97M-V": 1.31, "PBE0-D3(BJ)": 1.13, "r²SCAN-D4": 1.03, "B2GP-PLYP-D3(BJ)": 1.04, "CCSD(T)": 1.22}, {"member": "WO2Et2 (X = Et)", "ωB97M-V": 1.34, "PBE0-D3(BJ)": 1.17, "r²SCAN-D4": 1.07, "B2GP-PLYP-D3(BJ)": 1.06, "CCSD(T)": 1.25}, {"member": "WO2F2 (X = F)", "ωB97M-V": 1.8, "PBE0-D3(BJ)": 1.66, "r²SCAN-D4": 1.55, "B2GP-PLYP-D3(BJ)": 1.53, "CCSD(T)": 1.67}, {"member": "WO2Cl2 (X = Cl)", "ωB97M-V": 2.31, "PBE0-D3(BJ)": 2.14, "r²SCAN-D4": 2.01, "B2GP-PLYP-D3(BJ)": 1.99, "CCSD(T)": 2.15}, {"member": "WO2Br2 (X = Br)", "ωB97M-V": 2.44, "PBE0-D3(BJ)": 2.25, "r²SCAN-D4": 2.11, "B2GP-PLYP-D3(BJ)": 2.08, "CCSD(T)": 2.26}, {"member": "WO2I2 (X = I)", "ωB97M-V": 2.65, "PBE0-D3(BJ)": 2.43, "r²SCAN-D4": 2.3, "B2GP-PLYP-D3(BJ)": 2.23, "CCSD(T)": 2.42}, {"member": "WO2(NH2)2 (X = NH2, amido)", "ωB97M-V": 0.72, "PBE0-D3(BJ)": 0.58, "r²SCAN-D4": 0.5, "B2GP-PLYP-D3(BJ)": 0.48, "CCSD(T)": 0.66}, {"member": "WO2(NMe2)2 (X = NMe2, dimethylamido)", "ωB97M-V": 0.63, "PBE0-D3(BJ)": 0.46, "r²SCAN-D4": 0.38, "B2GP-PLYP-D3(BJ)": 0.29}, {"member": "WO2(NEtMe)2 (X = NEtMe, ethylmethylamido)", "ωB97M-V": 0.62, "PBE0-D3(BJ)": 0.45, "r²SCAN-D4": 0.37, "B2GP-PLYP-D3(BJ)": 0.28}, {"member": "WO2(NEt2)2 (X = NEt2, diethylamido)", "ωB97M-V": 0.63, "PBE0-D3(BJ)": 0.46, "r²SCAN-D4": 0.39, "B2GP-PLYP-D3(BJ)": 0.29}, {"member": "WO2(OH)2 (X = OH, hydroxo)", "ωB97M-V": 1.12, "PBE0-D3(BJ)": 0.99, "r²SCAN-D4": 0.91, "B2GP-PLYP-D3(BJ)": 0.88, "CCSD(T)": 1.06}, {"member": "WO2(OMe)2 (X = OMe, methoxo)", "ωB97M-V": 0.96, "PBE0-D3(BJ)": 0.8, "r²SCAN-D4": 0.73, "B2GP-PLYP-D3(BJ)": 0.66, "CCSD(T)": 0.85}, {"member": "WO2(OEt)2 (X = OEt, ethoxo)", "ωB97M-V": 0.97, "PBE0-D3(BJ)": 0.81, "r²SCAN-D4": 0.73, "B2GP-PLYP-D3(BJ)": 0.67}, {"member": "WO2(OiPr)2 (X = OiPr, isopropoxo)", "ωB97M-V": 0.95, "PBE0-D3(BJ)": 0.78, "r²SCAN-D4": 0.7, "B2GP-PLYP-D3(BJ)": 0.63}, {"member": "WO2(OtBu)2 (X = OtBu, tert-butoxo)", "ωB97M-V": 0.86, "PBE0-D3(BJ)": 0.69, "r²SCAN-D4": 0.6, "B2GP-PLYP-D3(BJ)": 0.53}], "agreement": {"margin": 0.05, "all methods": {"on_each_member's_sign": {"agree": 16, "disagree": 0}, "on_each_pair's_order": {"agree": 112, "disagree": 0, "too_close_to_tell": 8}}, "PBE0-D3(BJ) against ωB97M-V": {"on_each_member's_sign": {"agree": 16, "disagree": 0}, "on_each_pair's_order": {"agree": 113, "disagree": 0, "too_close_to_tell": 7}, "mean_difference": -0.165, "mean_absolute_difference_as_percent_of_the_mean_size": 12.3, "mean_absolute_difference_in_changes_between_members_as_percent_of_their_mean_size": 3.1}, "r²SCAN-D4 against ωB97M-V": {"on_each_member's_sign": {"agree": 16, "disagree": 0}, "on_each_pair's_order": {"agree": 113, "disagree": 0, "too_close_to_tell": 7}, "mean_difference": -0.258, "mean_absolute_difference_as_percent_of_the_mean_size": 19.3, "mean_absolute_difference_in_changes_between_members_as_percent_of_their_mean_size": 5.8}, "B2GP-PLYP-D3(BJ) against ωB97M-V": {"on_each_member's_sign": {"agree": 16, "disagree": 0}, "on_each_pair's_order": {"agree": 112, "disagree": 0, "too_close_to_tell": 8}, "mean_difference": -0.31, "mean_absolute_difference_as_percent_of_the_mean_size": 23.2, "mean_absolute_difference_in_changes_between_members_as_percent_of_their_mean_size": 6.7}, "CCSD(T) against ωB97M-V": {"on_each_member's_sign": {"agree": 10, "disagree": 0}, "on_each_pair's_order": {"agree": 44, "disagree": 0, "too_close_to_tell": 1}, "mean_difference": -0.126, "mean_absolute_difference_as_percent_of_the_mean_size": 7.5, "mean_absolute_difference_in_changes_between_members_as_percent_of_their_mean_size": 8.0}}}, {"quantity": "the peak of the total cross section for ionisation by electrons, in Å²", "methods_and_checks": ["The binary-encounter-Bethe (BEB) model, on PySCF's Hartree–Fock orbitals with its threshold moved to DFT's ionisation energy, or on G₀W₀'s levels from ωB97X-D3(BJ). Both have core potentials beyond Ne. On 1 measured peak cross section of a transition metal's compound, BEB on Hartree–Fock's levels is off by 0.30 Å² (2.0%), but that is too few to judge."], "members": [{"member": "WO2H2 (X = H)", "BEB on Hartree–Fock's levels": 7.22, "BEB on G₀W₀'s levels": 8.29}, {"member": "WO2Me2 (X = Me)", "BEB on Hartree–Fock's levels": 12.0, "BEB on G₀W₀'s levels": 14.0}, {"member": "WO2Et2 (X = Et)", "BEB on Hartree–Fock's levels": 16.8, "BEB on G₀W₀'s levels": 19.7}, {"member": "WO2F2 (X = F)", "BEB on Hartree–Fock's levels": 7.63, "BEB on G₀W₀'s levels": 9.15}, {"member": "WO2Cl2 (X = Cl)", "BEB on Hartree–Fock's levels": 11.4, "BEB on G₀W₀'s levels": 13.3}, {"member": "WO2Br2 (X = Br)", "BEB on Hartree–Fock's levels": 12.9, "BEB on G₀W₀'s levels": 14.8}, {"member": "WO2I2 (X = I)", "BEB on Hartree–Fock's levels": 15.1, "BEB on G₀W₀'s levels": 17.2}, {"member": "WO2(NH2)2 (X = NH2, amido)", "BEB on Hartree–Fock's levels": 11.2, "BEB on G₀W₀'s levels": 13.3}, {"member": "WO2(NMe2)2 (X = NMe2, dimethylamido)", "BEB on Hartree–Fock's levels": 20.9, "BEB on G₀W₀'s levels": 24.6}, {"member": "WO2(NEtMe)2 (X = NEtMe, ethylmethylamido)", "BEB on Hartree–Fock's levels": 25.8, "BEB on G₀W₀'s levels": 30.2}, {"member": "WO2(NEt2)2 (X = NEt2, diethylamido)", "BEB on Hartree–Fock's levels": 30.6, "BEB on G₀W₀'s levels": 36.0}, {"member": "WO2(OH)2 (X = OH, hydroxo)", "BEB on Hartree–Fock's levels": 9.47, "BEB on G₀W₀'s levels": 11.3}, {"member": "WO2(OMe)2 (X = OMe, methoxo)", "BEB on Hartree–Fock's levels": 14.2, "BEB on G₀W₀'s levels": 16.9}, {"member": "WO2(OEt)2 (X = OEt, ethoxo)", "BEB on Hartree–Fock's levels": 19.0, "BEB on G₀W₀'s levels": 22.4}, {"member": "WO2(OiPr)2 (X = OiPr, isopropoxo)", "BEB on Hartree–Fock's levels": 24.1, "BEB on G₀W₀'s levels": 28.0}, {"member": "WO2(OtBu)2 (X = OtBu, tert-butoxo)", "BEB on Hartree–Fock's levels": 28.3, "BEB on G₀W₀'s levels": 33.4}], "agreement": {"BEB on G₀W₀'s levels against BEB on Hartree–Fock's levels": {"on_each_member's_sign": {"agree": 16, "disagree": 0}, "on_each_pair's_order": {"agree": 119, "disagree": 0, "too_close_to_tell": 1}, "mean_difference": 2.87, "mean_absolute_difference_as_percent_of_the_mean_size": 17.2, "mean_absolute_difference_in_changes_between_members_as_percent_of_their_mean_size": 17.5}}}, {"quantity": "the mean static electronic polarisability, in Å³", "methods_and_checks": ["ωB97M-V without its VV10 term, in PySCF, with all electrons in x2c-TZVPPall and diffuse functions. The polarisability is the electronic part alone, from the dipole in small static fields. The check that follows covers only the members that are marked as within it. On 16 measured polarisabilities (of hydrides, halides, three metallocenes and OsO4), ωB97M-V is off by a mean of 0.31 Å³ (3.6%), which passes the limit of 6% that was set beforehand, as do its trends."], "members": [{"member": "WO2H2 (X = H)", "ωB97M-V": 6.71}, {"member": "WO2Me2 (X = Me)", "ωB97M-V": 10.5}, {"member": "WO2Et2 (X = Et)", "ωB97M-V": 14.2}, {"member": "WO2F2 (X = F)", "ωB97M-V": 6.17}, {"member": "WO2Cl2 (X = Cl)", "ωB97M-V": 10.4}, {"member": "WO2Br2 (X = Br)", "ωB97M-V": 12.7}, {"member": "WO2I2 (X = I)", "ωB97M-V": 16.8}, {"member": "WO2(NH2)2 (X = NH2, amido)", "ωB97M-V": 9.36}, {"member": "WO2(NMe2)2 (X = NMe2, dimethylamido)", "ωB97M-V": 17.3}, {"member": "WO2(NEtMe)2 (X = NEtMe, ethylmethylamido)", "ωB97M-V": 20.7}, {"member": "WO2(NEt2)2 (X = NEt2, diethylamido)", "ωB97M-V": 24.2}, {"member": "WO2(OH)2 (X = OH, hydroxo)", "ωB97M-V": 7.66}, {"member": "WO2(OMe)2 (X = OMe, methoxo)", "ωB97M-V": 11.8}, {"member": "WO2(OEt)2 (X = OEt, ethoxo)", "ωB97M-V": 15.4}, {"member": "WO2(OiPr)2 (X = OiPr, isopropoxo)", "ωB97M-V": 18.9}, {"member": "WO2(OtBu)2 (X = OtBu, tert-butoxo)", "ωB97M-V": 22.4}]}]}